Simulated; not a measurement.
{"title": "Condensation, on amorphous SiO₂ with 4.1 OH per nm²: first ZnMe₂ binds at O–H and loses Me as CH₄; then H₂O replaces the grafted group's Me with OH, releasing CH₄; and in this step the grafted group loses OH as H₂O to another O–H", "sort": "condensation", "process": "Steps of this sort occur in a film's cross-linking during atomic layer deposition. These molecules and this surface are one of many combinations that were calculated for comparison, and need not be a working process.", "equation": "O–H* + O–Zn(OH)* → (O)₂Zn* + H₂O", "notation": "A star marks what is bound to the surface. The atoms before a grafted atom count the surface's hydrogens that its ligands have taken, and it may be bonded to more. Me is methyl.", "surface": "amorphous SiO₂ with 4.1 OH per nm², carrying the product of O–H* + ZnMe₂ → O–ZnMe* + CH₄, and then of O–ZnMe* + H₂O → O–Zn(OH)* + CH₄. As first prepared, its Zn atom was bonded to one O of the face's own", "molecules": ["ZnMe₂, dimethylzinc", "H₂O, water"], "series": [{"series": "on several surfaces: first ZnMe₂ binds at X–H and loses Me as CH₄; then H₂O replaces the grafted group's Me with OH, releasing CH₄; and in this step the grafted group loses OH as H₂O to another X–H", "what_changes": "the surface", "here": "amorphous SiO₂ with 4.1 OH per nm²"}], "method": {"slab": "The slab was cut from a glass that the learned potential PET-MAD-S 1.6 quenched from the melt, and that r²SCAN+rVV10 relaxed to zero stress. Its lower part is held, and the cut bonds there are capped with H or OH. That potential chose which silanols to condense, and annealed the top, and r²SCAN+rVV10 then chose among several forms. This is one patch of 1.5 nm² of one glass, whose sites differ from each other and from other patches'. It has strained small rings, and hollows about 5 Å deep. The first exchange was kept to silanols with another Si's within 3.2 Å, so that a second is in reach. For this record DFT relaxed all but the 34 held atoms of the slab's 103 (ZnSi₂₉H₁₂O₆₁), in a periodic cell of 12.05 by 12.04 Å at 91° (1.45 nm²) that is 25 Å high.", "dft": "Plane-wave PAW DFT in our DFT code, with a cutoff of 540 eV (around which the plane waves fade out), the Γ point alone, Gaussian smearing of 0.01 eV and a dipole correction. Each gas is one molecule in a box, at the same cutoff. Structures were converged on r²SCAN+rVV10's own forces, to 0.03 eV/Å unless a doubt says otherwise, by our optimiser, in which a learned potential only chooses the next point. Each energy is then a single point with a search for lower electronic states, magnetic ones included. The values in HSE06-D3(BJ), rev-vdW-DF2, RPBE and ωB97M-V are such single points on r²SCAN+rVV10's structures, and not those methods' own minima or saddles. RPBE has no dispersion term, so can put a state that dispersion binds, as it does a large adsorbed molecule, far too high.", "search": "Paths were searched with the potential PET-MAD (PET-MAD-S 1.6, learned from r²SCAN without spin), with D3(BJ) added. From 6 choices of reacting atoms it relaxed 206 poses with the bonds half made, tried to climb from 32 of them to saddles, and drove the bonds from 20 other starts, and found 39 paths, repeats included. The choices were of these sorts: at an OH bonded to one Si, with that group's own hydrogen; at an OH bonded to one Si, with the proton of a neighbour, an OH bonded to one Si. A second learned potential made 160 further searches for saddles. 6 of the lowest paths were then tried in DFT. The record gives one that runs downhill from the gas if there is one, and otherwise the lowest, preferring those without side reactions. Each saddle has a negative curvature in DFT, and was followed down on both sides. A lower path, or another reaction altogether, may exist.", "clusters": "A value “on a cluster” is the slab's in ωB97M-V, plus the named method's less ωB97M-V's on H10O4Si2Zn, which is cut from each structure around the reacting atoms, with H on its 7 cut bonds. A gas is its own cluster. Those runs are our DFT code's, all-electron and scalar-relativistic, with the functionals in x2c-TZVPPall with added diffuse functions, and with no counterpoise correction. CCSD(T) is on restricted Hartree–Fock orbitals, with a frozen core and frozen natural orbitals, in x2c-TZVPPall, and MP2 adds the step to x2c-QZVPPall with diffuse functions, without extrapolating. Whatever the cluster leaves out, such as most of a molecule's binding by dispersion, stays the hybrid's. As a test of the cut, the change from r²SCAN+rVV10 to ωB97M-V in the reaction energy differs by 0.00 eV between cluster and slab, or 0% of that value.", "zero_point_terms": "They are harmonic, from the vibrations of 10 atoms at and around the reacting bonds, with all the others held. Each is for r²SCAN+rVV10's own states, and needn't suit a method whose value is between others.", "warnings": "The optimiser's points go through the program's interface for dynamics, which can warn of a trajectory's energy whenever the search jumps to an unrelated structure. A real change of electronic state at a given structure shows against its single point, and is then listed as a doubt."}, "known_errors": ["This sort of step hasn't been checked against measurements. Where 17 of our saddles' energies from the gas were set against experiments, mostly for small molecules on silicon and metals, r²SCAN+rVV10 was off by 0.38 eV on average (70% of their mean size), and too low in 16. On the same structures the error was 0.30 eV (55%) in rev-vdW-DF2, 0.28 eV (51%) in RPBE.", "In 97 random steps of this kind, searched with one potential, a second search with twice the tries found a path more than 0.1 eV lower, or one with no barrier, in 16, where barriers averaged 0.9 eV. Three slower ones hadn't ended, and neither search can find a mechanism that wasn't among its routes.", "On our structures, mostly of non-metals, VASP's single points repeated 133 of r²SCAN+rVV10's barriers to 0.008 eV on average (1% of their mean size), and 159 reaction energies to 0.012 eV (1%). A finer k-mesh moved such values by under 0.01 eV on average (under 1%), and by 0.17 eV at most.", "Energies are electronic ones, extrapolated to no smearing, with no zero-point, thermal or entropy terms and no spin–orbit coupling. They hold for this slab and coverage, and the slab's size wasn't varied for this case."], "doubts": ["Some of these results are doubtful; see the notes after them."], "reacting_bonds": {"site_and_mechanism": "at an OH bonded to one Si, with the proton of a neighbour, an OH bonded to one Si", "bonds_to_form": ["H98–O101", "Zn100–O95"], "bonds_to_break": ["O97–H98"], "pairs_that_the_search_drew_together": ["H96–O97"], "bonds_free_to_break_or_stay": ["Zn100–O101", "O95–H96"]}, "outcome": "One saddle was found on the path. The path's largest rise is from the path's end to the products apart.", "values": [{"quantity": "barrier", "definition": "The energy of the saddle less that of the surface before the step.", "eV": {"r²SCAN+rVV10": 0.09, "CCSD(T) on a cluster": 0.16, "HSE06-D3(BJ)": 0.1, "rev-vdW-DF2": 0.09, "RPBE": 0.16, "ωB97M-V": 0.17}, "agreement": "The slab's 4 methods with dispersion span 0.08 eV.", "zero_point_term_to_add_eV": {"r²SCAN+rVV10": -0.09}}, {"quantity": "reverse barrier", "definition": "The energy of the saddle less that of the path's end.", "eV": {"r²SCAN+rVV10": 0.18, "CCSD(T) on a cluster": 0.28, "HSE06-D3(BJ)": 0.2, "rev-vdW-DF2": 0.14, "RPBE": 0.16, "ωB97M-V": 0.28}, "agreement": "The slab's 4 methods with dispersion span 0.14 eV, or 78% of r²SCAN+rVV10's value.", "zero_point_term_to_add_eV": {"r²SCAN+rVV10": -0.14}}, {"quantity": "largest rise", "definition": "Each method's own largest rise from one state to a later one, between the reactants and the products, among the states that it calculated. In r²SCAN+rVV10 it's from the path's end to the products apart.", "eV": {"r²SCAN+rVV10": 1.74, "CCSD(T) on a cluster": 1.62, "HSE06-D3(BJ)": 1.67, "rev-vdW-DF2": 1.6, "RPBE": 1.22, "ωB97M-V": 1.64}, "agreement": "The slab's 4 methods with dispersion span 0.14 eV, or 8% of r²SCAN+rVV10's value.", "zero_point_term_to_add_eV": {"r²SCAN+rVV10": -0.14}}, {"quantity": "reaction energy", "definition": "The energy of the products apart less that of the surface before the step. It's negative where the step releases energy. The surface after was relaxed from this path's end, and may not be in its lowest form.", "eV": {"r²SCAN+rVV10": 1.65, "CCSD(T) on a cluster": 1.51, "HSE06-D3(BJ)": 1.57, "rev-vdW-DF2": 1.54, "RPBE": 1.22, "ωB97M-V": 1.53}, "agreement": "The slab's 4 methods with dispersion agree on the sign, and span 0.12 eV, or 7% of r²SCAN+rVV10's value. RPBE, without dispersion, has the same sign as r²SCAN+rVV10.", "zero_point_term_to_add_eV": {"r²SCAN+rVV10": -0.1}}, {"quantity": "reaction energy to the lowest product found", "definition": "The same equation's energy, to the lowest product of a separate search over sites and conformers, which a learned potential proposed and DFT relaxed. No path to that product was calculated. This case's series take this value. Its route or site, before it relaxed: at an OH bonded to one Si, with that group's own hydrogen. In it O92 is bonded to Si71 and Zn100; Zn100 is bonded to O99 and O92.", "eV": {"r²SCAN+rVV10": 1.02, "HSE06-D3(BJ)": 0.98, "rev-vdW-DF2": 0.97, "RPBE": 0.77, "ωB97M-V": 0.86}, "agreement": "The slab's 4 methods with dispersion agree on the sign, and span 0.16 eV, or 16% of r²SCAN+rVV10's value. RPBE, without dispersion, has the same sign as r²SCAN+rVV10."}, {"quantity": "reaction energy before anything leaves", "definition": "The energy of the path's end less that of the surface before the step.", "eV": {"r²SCAN+rVV10": -0.09, "CCSD(T) on a cluster": -0.12, "HSE06-D3(BJ)": -0.1, "rev-vdW-DF2": -0.06, "RPBE": 0.0, "ωB97M-V": -0.11}, "agreement": "The slab's 4 methods with dispersion agree on the sign, and span 0.05 eV.", "zero_point_term_to_add_eV": {"r²SCAN+rVV10": 0.04}}, {"quantity": "desorption energy of what leaves", "definition": "The energy of the products apart less that of the path's end. It includes the surface's relaxation afterwards, and no barrier to it was searched for.", "eV": {"r²SCAN+rVV10": 1.74, "CCSD(T) on a cluster": 1.62, "HSE06-D3(BJ)": 1.67, "rev-vdW-DF2": 1.6, "RPBE": 1.22, "ωB97M-V": 1.64}, "agreement": "The slab's 4 methods with dispersion agree on the sign, and span 0.14 eV, or 8% of r²SCAN+rVV10's value. RPBE, without dispersion, has the same sign as r²SCAN+rVV10.", "zero_point_term_to_add_eV": {"r²SCAN+rVV10": -0.14}}], "rate_constants": {"about": "log₁₀ of rates in s⁻¹ over one saddle at one site, by harmonic transition-state theory. Each takes its method's energies, and r²SCAN+rVV10's quantum vibrations of the atoms that the zero-point terms cover, with those under 50 cm⁻¹ raised to that. The spread is that of the methods with dispersion. It isn't the whole error, since tunnelling, other paths, anharmonic motion and the other atoms' entropy are left out. None is given where a barrier is too low for the theory, or from a molecule that the method binds by under 3kT. They haven't been checked against measurements, and aren't rates of growth or etching.", "tables": [{"of": "From the surface before the step over the saddle. The products lie above this saddle, so the whole step can be far slower.", "rates": [{"celsius": 100, "log10_per_second": {"r²SCAN+rVV10": null, "CCSD(T) on a cluster": 11.5, "HSE06-D3(BJ)": null, "rev-vdW-DF2": null, "RPBE": 11.5, "ωB97M-V": 11.4}}, {"celsius": 200, "log10_per_second": {"r²SCAN+rVV10": null, "CCSD(T) on a cluster": 11.7, "HSE06-D3(BJ)": null, "rev-vdW-DF2": null, "RPBE": 11.7, "ωB97M-V": 11.6}}, {"celsius": 300, "log10_per_second": {"r²SCAN+rVV10": null, "CCSD(T) on a cluster": 11.8, "HSE06-D3(BJ)": null, "rev-vdW-DF2": null, "RPBE": 11.8, "ωB97M-V": 11.7}}, {"celsius": 400, "log10_per_second": {"r²SCAN+rVV10": null, "CCSD(T) on a cluster": 11.9, "HSE06-D3(BJ)": null, "rev-vdW-DF2": null, "RPBE": 11.9, "ωB97M-V": 11.8}}]}, {"of": "Backwards from the path's end over the saddle. The molecule can desorb instead, so this doesn't rank gases by how readily they react.", "rates": [{"celsius": 100, "log10_per_second": {"r²SCAN+rVV10": null, "CCSD(T) on a cluster": 10.7, "HSE06-D3(BJ)": 11.7, "rev-vdW-DF2": null, "RPBE": null, "ωB97M-V": 10.7}}, {"celsius": 200, "log10_per_second": {"r²SCAN+rVV10": null, "CCSD(T) on a cluster": 11.1, "HSE06-D3(BJ)": 11.9, "rev-vdW-DF2": null, "RPBE": null, "ωB97M-V": 11.1}}, {"celsius": 300, "log10_per_second": {"r²SCAN+rVV10": null, "CCSD(T) on a cluster": 11.4, "HSE06-D3(BJ)": 12.1, "rev-vdW-DF2": null, "RPBE": null, "ωB97M-V": 11.4}}, {"celsius": 400, "log10_per_second": {"r²SCAN+rVV10": null, "CCSD(T) on a cluster": 11.6, "HSE06-D3(BJ)": 12.2, "rev-vdW-DF2": null, "RPBE": null, "ωB97M-V": 11.6}}]}]}, "states": {"about": "All of these are r²SCAN+rVV10's, unless a key names another method. An atom's number is its place in the cell, and a bonded neighbour is any atom within about 1.3 times the sum of the covalent radii, which at a saddle can be a mere contact. Energies count from the surface before the step, with any arriving gas far away. An imaginary wavenumber is from DFT's curvature along a direction that the optimiser's model gave, so its size is a lower limit. Stiff vibrations are the harmonic ones above 1300 cm⁻¹, of the atoms around the reacting bonds alone. A slab's gap and edges are those of the whole thin slab at its k-points, surface states and underside included, so they aren't the material's own. Where a molecule has no bound empty level, its LUMO is a state of its box. The dipole is the whole cell's, and is positive where its positive end is on top.", "in_order": [{"state": "the surface before the step", "is": "a minimum", "energy_eV": 0.0, "lengths_Å": {"H98–O101": 1.49, "Zn100–O95": 2.11, "O97–H98": 1.04, "H96–O97": 1.63, "Zn100–O101": 1.81, "O95–H96": 1.0}, "stiff_vibrations_per_cm": [1372, 2453, 3126, 3781], "bonded_neighbours_Å": {"O95": "H96 1.00, Si72 1.64, Zn100 2.11", "H96": "O95 1.00", "O97": "H98 1.04, Si74 1.61", "H98": "O97 1.04", "Zn100": "O99 1.78, O101 1.81, O95 2.11", "O101": "H103 0.96, Zn100 1.81"}, "bader_charges_e": {"O95": -1.49, "H96": 0.67, "O97": -1.5, "H98": 0.66, "Zn100": 1.32, "O101": -1.21}, "gap_eV": {"r²SCAN+rVV10": 5.6, "HSE06-D3(BJ)": 6.76}, "band_edges_from_the_vacuum_eV": {"r²SCAN+rVV10": {"highest_filled": -7.76, "lowest_empty": -2.16}, "HSE06-D3(BJ)": {"highest_filled": -8.69, "lowest_empty": -1.93}}, "dipole_e_Å": -0.58}, {"state": "the path's start", "is": "a minimum", "energy_eV": 0.0, "lengths_Å": {"H98–O101": 1.47, "Zn100–O95": 2.12, "O97–H98": 1.04, "H96–O97": 1.63, "Zn100–O101": 1.81, "O95–H96": 1.0}}, {"state": "the saddle", "is": "a saddle", "energy_eV": 0.09, "lengths_Å": {"H98–O101": 1.13, "Zn100–O95": 2.0, "O97–H98": 1.31, "H96–O97": 1.36, "Zn100–O101": 1.86, "O95–H96": 1.08}, "angles_deg": {"O97–H98–O101": 164, "Zn100–O101–H98": 100, "O101–Zn100–O95": 101, "H96–O95–Zn100": 101}, "imaginary_wavenumber_per_cm": 309, "stiff_vibrations_per_cm": [1341, 1445, 1677, 1968, 3622], "bonded_neighbours_Å": {"O95": "H96 1.08, Si72 1.63, Zn100 2.00", "H96": "O95 1.08", "O97": "Si74 1.59", "H98": "O101 1.13", "Zn100": "O99 1.79, O101 1.86, O95 2.00", "O101": "H103 0.97, H98 1.13, Zn100 1.86"}, "bader_charges_e": {"O95": -1.5, "H96": 0.67, "O97": -1.51, "H98": 0.65, "Zn100": 1.34, "O101": -1.22}, "gap_eV": {"r²SCAN+rVV10": 5.8, "HSE06-D3(BJ)": 6.94}, "dipole_e_Å": -0.46}, {"state": "the path's end", "is": "a minimum", "energy_eV": -0.09, "lengths_Å": {"H98–O101": 0.99, "Zn100–O95": 1.88, "O97–H98": 1.73, "H96–O97": 1.02, "Zn100–O101": 1.93, "O95–H96": 1.52}, "stiff_vibrations_per_cm": [1673, 2760, 3222, 3425], "bonded_neighbours_Å": {"O95": "Si72 1.61, Zn100 1.88", "H96": "O97 1.02", "O97": "H96 1.02, Si74 1.61", "H98": "O101 0.99", "Zn100": "O99 1.81, O95 1.88, O101 1.93", "O101": "H103 0.98, H98 0.99, Zn100 1.93"}, "bader_charges_e": {"O95": -1.51, "H96": 0.67, "O97": -1.5, "H98": 0.65, "Zn100": 1.33, "O101": -1.23}, "gap_eV": {"r²SCAN+rVV10": 5.56, "HSE06-D3(BJ)": 6.69}, "dipole_e_Å": -0.42}, {"state": "the surface after the step", "is": "a minimum", "lengths_Å": {"Zn100–O95": 1.86, "H96–O97": 1.01, "O95–H96": 1.58}, "stiff_vibrations_per_cm": [2884], "bonded_neighbours_Å": {"O95": "Si72 1.60, Zn100 1.86", "H96": "O97 1.01", "O97": "H96 1.01, Si74 1.64, Zn100 2.18", "Zn100": "O99 1.82, O95 1.86, O97 2.18"}, "bader_charges_e": {"O95": -1.5, "H96": 0.67, "O97": -1.47, "Zn100": 1.33}, "gap_eV": {"r²SCAN+rVV10": 4.8, "HSE06-D3(BJ)": 6.06}, "band_edges_from_the_vacuum_eV": {"r²SCAN+rVV10": {"highest_filled": -7.73, "lowest_empty": -2.93}, "HSE06-D3(BJ)": {"highest_filled": -8.63, "lowest_empty": -2.57}}, "dipole_e_Å": -0.47, "other_bonds_since_the_reactants": "O97–Zn100 formed"}, {"state": "the leaving gas", "is": "a molecule of H₂O", "lengths_Å": {"H98–O101": 0.96}, "stiff_vibrations_per_cm": [1642, 3810, 3913], "bonded_neighbours_Å": {"H98": "O101 0.96", "O101": "H98 0.96, H103 0.96"}, "bader_charges_e": {"H98": 0.57, "O101": -1.13}, "homo_lumo_gap_eV": {"r²SCAN+rVV10": 7.22, "HSE06-D3(BJ)": 7.97}}]}, "structures": {"about": "Positions in Å of the reacting groups and the atoms that hold them, with the vacuum along +z. The slab is periodic in its plane, so two bonded atoms may be printed a cell apart. The minima and saddles are r²SCAN+rVV10's.", "the path's start": "Si72 8.27 6.40 14.72; Si74 7.36 1.84 14.84; O95 8.43 5.02 15.59; H96 7.74 4.32 15.70; O97 7.32 2.80 16.12; H98 8.13 2.71 16.76; O99 11.43 5.33 15.86; Zn100 10.18 4.23 16.48; O101 9.45 2.86 17.41; H103 9.98 2.06 17.34", "the saddle": "Si72 8.26 6.35 14.73; Si74 7.35 1.86 14.84; O95 8.42 4.97 15.58; H96 7.77 4.11 15.73; O97 7.41 2.85 16.09; H98 8.47 2.69 16.84; O99 11.47 5.34 15.87; Zn100 10.11 4.29 16.39; O101 9.49 2.80 17.31; H103 10.02 2.01 17.10", "the path's end": "Si72 8.24 6.33 14.75; Si74 7.33 1.84 14.84; O95 8.32 4.96 15.59; H96 7.48 3.74 15.93; O97 7.28 2.77 16.15; H98 8.73 2.54 17.07; O99 11.45 5.31 15.84; Zn100 9.97 4.38 16.28; O101 9.67 2.76 17.29; H103 10.23 2.01 16.97"}, "notes_on_the_results": {"doubts": ["The search met a form of the surface 0.47 eV below the one that it began from, and energies count from the lower. A state that doesn't share that form may be too high by about as much.", "This path's product lies 0.6 eV above the lowest that was found in r²SCAN+rVV10, so the rise to it is this path's alone, and the step's may be far lower."]}, "run_times": ["search for the lowest product with the learned potential PET-MAD and D3(BJ), 3 runs (103 to 110 atoms): 268 to 747 s each on 16 vCPUs (AMD EPYC, Intel Xeon).", "first guesses at the step's saddles with the learned potential PET-MAD and D3(BJ), 3 runs (103 to 110 atoms): 343 to 517 s each on 16 vCPUs (AMD EPYC, Intel Xeon).", "relaxations with a learned potential, and not DFT, 3 runs (100 to 105 atoms): 17 to 55 s each on one shared H100.", "checks of the proposed structures with the learned potential PET-MAD and D3(BJ), 4 runs (103 to 110 atoms): 34 to 133 s each on 8 vCPUs (AMD EPYC, Intel Xeon).", "r²SCAN+rVV10 relaxation in our DFT code, with the learned potential PET-MAD choosing the steps, 17 runs (100 to 105 atoms): 42 to 219 s each on 16 vCPUs (AMD EPYC, Intel Xeon).", "r²SCAN+rVV10 single point in our DFT code, with a search for lower electronic states, 20 runs (100 to 105 atoms): 40 to 225 s each on 16 vCPUs (AMD EPYC, AMD EPYC 9755, Intel Xeon, Intel Xeon 6975P-C).", "r²SCAN+rVV10 relaxation of a molecule in our DFT code, with the learned potential PET-MAD choosing the steps, 3 runs (3 to 9 atoms): 12 to 40 s each on 8 vCPUs (AMD EPYC, Intel Xeon).", "r²SCAN+rVV10 single point of a molecule in our DFT code, with a search for lower electronic states, 3 runs (3 to 9 atoms): 15 to 31 s each on 8 vCPUs (AMD EPYC, AMD EPYC 9755).", "search for the step's paths with the learned potential PET-MAD and D3(BJ) (103 atoms): 3,993 s on 16 vCPUs (AMD EPYC).", "searches for saddles and their ends with a learned potential, and not DFT, 3 runs (103 atoms): 44 to 214 s each on one shared H100.", "turning groups about their bonds, with no energies: 2 s on 4 vCPUs (AMD EPYC).", "r²SCAN+rVV10 search for saddles and their ends in our DFT code, with the learned potential PET-MAD choosing the steps (103 atoms): 630 s on 16 vCPUs (AMD EPYC).", "rev-vdW-DF2 single point in our DFT code, with a search for lower electronic states, 2 runs (100 to 103 atoms): 37 to 49 s each on 16 vCPUs (AMD EPYC).", "RPBE single point in our DFT code, with a search for lower electronic states, 2 runs (100 to 103 atoms): 34 to 38 s each on 16 vCPUs (AMD EPYC).", "HSE06-D3(BJ) single point in our DFT code, with a search for lower electronic states, 2 runs (100 to 103 atoms): 14 to 15 s each on one H100.", "ωB97M-V single point in our DFT code, with a search for lower electronic states, 2 runs (100 to 103 atoms): 23 to 25 s each on one H100.", "rev-vdW-DF2 single point of a molecule in our DFT code, with a search for lower electronic states (3 atoms): 16 s on 8 vCPUs (AMD EPYC).", "RPBE single point of a molecule in our DFT code, with a search for lower electronic states (3 atoms): 10 s on 8 vCPUs (AMD EPYC).", "HSE06-D3(BJ) single point of a molecule in our DFT code, with a search for lower electronic states (3 atoms): 11 s on 8 vCPUs (AMD EPYC).", "ωB97M-V single point of a molecule in our DFT code, with a search for lower electronic states (3 atoms): 46 s on 8 vCPUs (AMD EPYC).", "rev-vdW-DF2 single points on 3 structures in our DFT code, with a search for lower electronic states (103 atoms): 111 s on 16 vCPUs (AMD EPYC).", "RPBE single points on 3 structures in our DFT code, with a search for lower electronic states (103 atoms): 84 s on 16 vCPUs (AMD EPYC).", "HSE06-D3(BJ) single points on 3 structures in our DFT code, with a search for lower electronic states (103 atoms): 38 s on one H100.", "ωB97M-V single points on 3 structures in our DFT code, with a search for lower electronic states (103 atoms): 84 s on one H100.", "r²SCAN+rVV10 force constants by finite differences in our DFT code, 4 runs (100 to 103 atoms): 308 to 821 s each on 16 vCPUs (AMD EPYC, AMD EPYC 9755, Intel Xeon).", "r²SCAN+rVV10 force constants by finite differences in our DFT code (3 atoms): 50 s on 8 vCPUs (AMD EPYC).", "single points of a molecule or a capped cluster in HSE06-D3(BJ), ωB97M-V, r²SCAN+rVV10, in a triple-zeta basis, in our DFT code, 5 runs (3 to 17 atoms): 5 to 27 s each on 8 vCPUs (AMD EPYC, Intel Xeon).", "CCSD(T) of a molecule or a capped cluster in a triple-zeta basis, with MP2 in a quadruple-zeta one, in our DFT code, 4 runs (14 to 17 atoms): 36 to 121 s each on 16 vCPUs (AMD EPYC, Intel Xeon).", "CCSD(T) of a molecule or a capped cluster in a triple-zeta basis, with MP2 in a quadruple-zeta one, in our DFT code (3 atoms): 7 s on 8 vCPUs (Intel Xeon)."]}